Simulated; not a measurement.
{"formula": "La3Ir4Si4", "space_group": "Immm", "property": "relaxed structure and formation energy", "method": {"name": "r²SCAN", "program": "dft", "known_error": "On alloys and other crystals with few anions or none in our tests, it missed measured formation enthalpies by 0.05 eV per atom and volumes by 1.5% on average. Its competing phases and elements may have used any of our builds. Put on one zero, their energies agreed within 0.13 meV per atom in nine of ten, but about one magnetic run in fifty ended in another state."}, "notes": ["A learned potential took the relaxation's first steps, and DFT finished it. No distortion of lower symmetry was looked for, except any that an order of spins or orbitals brings, so the crystal may be unstable against one.", "The values with spin–orbit coupling rest on a further run, with no atom moved. All the others leave it out.", "The hull is built from a list of measured and predicted phases of these elements, in the same method. Most of those were relaxed by a learned potential and then loosely by DFT, which in a few left the potential's cell as it was.", "In our tests the cohesive energies of 22 transition metals missed by 0.4 eV per atom on average, and a compound carries its elements' errors in proportion.", "The states at the Fermi level are averaged over about 0.1 eV.", "A label such as La1 counts that element's sites, in the structure's order.", "The formation energy is relative to double hcp La, fcc Ir and diamond Si.", "Our list of phases has no other structure of this formula, so none was compared."], "values": {"formation_energy_eV_per_atom": -1.079, "energy_above_hull_meV_per_atom": 31, "cohesive_energy_eV_per_atom": 6.44, "band_gap_eV": 0.0, "states_at_fermi_level_per_eV_per_atom": 0.5, "unenhanced_sommerfeld_coefficient_mJ_per_K2_per_mol_of_atoms": 1.19, "density_g_per_cm3": 10.0, "volume_Å3_per_atom": 19.6, "magnetic_order": "none", "formation_energy_with_spin_orbit_eV_per_atom": -1.071, "band_gap_with_spin_orbit_eV": 0.0, "states_at_fermi_level_with_spin_orbit_per_eV_per_atom": 0.48, "dimensions_of_bonding": 3, "is_polar": false, "nearest_neighbours_Å": {"Si–Si": 2.41, "Ir–Si": 2.43, "La–Ir": 3.14, "La–Si": 3.16}, "neighbours": {"La1": "8 Si at 3.19 Å and 4 Ir at 3.26 Å", "La2": "8 Ir (4 at 3.14, 2 at 3.33 and 2 at 3.37 Å) and 6 Si (2 at 3.16 and 4 at 3.25 Å) [1 more Si at 3.87 Å]", "Ir1": "4 Si (2 at 2.43 and 2 at 2.44 Å), 4 Ir at 2.95 Å and 4 La (2 at 3.33 and 2 at 3.37 Å)", "Ir2": "3 Si (2 at 2.43 and 1 at 2.45 Å) and 6 La (4 at 3.14 and 2 at 3.26 Å)", "Si1": "1 Si at 2.41 Å, 2 Ir at 2.43 Å and 6 La (2 at 3.16 and 4 at 3.19 Å)", "Si2": "5 Ir (2 at 2.43, 2 at 2.44 and 1 at 2.45 Å) and 4 La at 3.25 Å [1 more La at 3.87 Å]"}, "lowest_mixture_of_other_formulas": [{"formula": "LaIrSi", "space_group": "P2_13", "share_of_atoms": 0.545, "formation_energy_eV_per_atom": -1.099, "structure_is_from": "the Materials Project"}, {"formula": "LaIr2Si2", "space_group": "I4/mmm", "share_of_atoms": 0.455, "formation_energy_eV_per_atom": -1.125, "structure_is_from": "the Materials Project"}], "energy_above_that_mixture_meV_per_atom": 31}, "structure": {"cell": {"a": 4.14, "b": 4.207, "c": 24.754}, "sites": [["La", "2a", 0, 0, 0], ["La", "4j", 0.5, 0, 0.1442], ["Ir", "4i", 0, 0, 0.2494], ["Ir", "4j", 0.5, 0, 0.3995], ["Si", "4i", 0, 0, 0.4512], ["Si", "4j", 0.5, 0, 0.3006]], "relaxed_in": "r²SCAN", "before_relaxation": {"source": "a calculated one, made by putting other elements into a structure from the Materials Project or the Crystallography Open Database and relaxing it with the learned potential PET-OMat", "space_group": "Immm", "cell": {"a": 4.17, "b": 4.21, "c": 24.737}, "sites": [["La", "2a", 0, 0, 0], ["La", "4j", 0.5, 0, 0.1439], ["Ir", "4i", 0, 0, 0.2493], ["Ir", "4j", 0.5, 0, 0.4002], ["Si", "4i", 0, 0, 0.4517], ["Si", "4j", 0.5, 0, 0.3014]]}}, "notes_on_the_results": {"notes": ["The relaxed crystal is itself among the listed phases, one from OQMD.", "No lower state came from starting with parallel or opposed spins."]}, "run_times": {"relaxation_and_ground_state": ["The learned potential PET-MAD, first guess at the structure, which DFT may not use (11 atoms): 17 s on 4 vCPUs (AMD EPYC).", "r²SCAN single point, 8 runs (11 atoms): from 13 s (144 k-points, light settings) to 39 s (144 k-points, spin-polarised, light settings) on 4 vCPUs, summing to 3.1 min.", "r²SCAN single point, 4 runs (22 atoms, spin-polarised, light settings): from 18 s to 29 s (both of those: 100 k-points) on 16 vCPUs (AMD EPYC), summing to 90 s.", "r²SCAN relaxation (11 atoms, 200 k-points, 6 steps): 14 s on 16 vCPUs (AMD EPYC).", "r²SCAN single point with band energies (11 atoms, 200 k-points, bands at 174 k-points): 14 s on 16 vCPUs (AMD EPYC).", "r²SCAN single point with density of states (11 atoms, 147 k-points, 1,176-point k-mesh for the density of states): 12 s on 16 vCPUs (AMD EPYC).", "r²SCAN+SOC single point with density of states (11 atoms, 147 k-points, 1,176-point k-mesh for the density of states): 39 s on 16 vCPUs (AMD EPYC).", "Together these used 59 vCPU-minutes."]}}